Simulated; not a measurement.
{"formula": "SrBe2(PO4)2", "space_group": "P2_1/c", "property": "Bader charges", "method": {"name": "r²SCAN, with Bader's analysis of the density", "program": "our DFT code", "known_error": "In our tests on over 100 crystals, our DFT code's and VASP's mean charges of an element differed by 0.01 e in the median, and by about 0.3 e at most, in perchlorates, where our DFT code's match a calculation with all the electrons."}, "notes": ["A Bader charge is not an oxidation state: in a salt it's usually smaller, and in an alloy it also counts how the atoms share the space.", "Our own script averages the atoms' charges, and gives any maximum of the density on a bond between two like atoms of a non-metal or metalloid to those atoms.", "The remaining notes are on the crystal's structure and ground state.", "The gap in r²SCAN is typically 20 to 30% too narrow, by our tests."], "values": {"mean_charges_e": {"Sr": 1.71, "Be": 1.77, "P": 3.9, "O": -1.63}, "mean_basin_volumes_Å3": {"Sr": 17.3, "Be": 1.4, "P": 2.7, "O": 15.7}}, "structure": {"cell": {"a": 8, "b": 8.994, "c": 8.414, "beta": 90.13}, "sites": [["Sr", "4e", 0.2443, 0.0877, 0.3906], ["Be", "4e", 0.071, 0.081, 0.7726], ["Be", "4e", 0.4264, 0.693, 0.4366], ["P", "4e", 0.0637, 0.6953, 0.4335], ["P", "4e", 0.4378, 0.0857, 0.7684], ["O", "4e", 0.0095, 0.5879, 0.2997], ["O", "4e", 0.0492, 0.6426, 0.8719], ["O", "4e", 0.0626, 0.1812, 0.9296], ["O", "4e", 0.2392, 0.6617, 0.4914], ["O", "4e", 0.2592, 0.0934, 0.6986], ["O", "4e", 0.4436, 0.1867, 0.9139], ["O", "4e", 0.4438, 0.6385, 0.8649], ["O", "4e", 0.494, 0.5731, 0.3054]], "relaxed_in": "r²SCAN", "starting_structure": "a calculated one from the Materials Project"}, "ground_state": {"method": "r²SCAN", "program": "our DFT code", "energy_above_hull_meV_per_atom": 0, "magnetic_order": "none"}, "run_times": {"this_property": ["Our DFT code, r²SCAN single point with Bader charges (52 atoms, 72 k-points): 37 s on 16 vCPUs (AMD EPYC)."]}}